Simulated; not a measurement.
{"material": "amorphous La₆₁Si₃₉ oxide", "family": "amorphous high-κ oxides", "design": {"base": "La", "second": "Si", "second_percent": 39, "third": null, "third_percent": 0, "fourth": null, "fourth_percent": 0, "nitrogen": 0}, "nominal_atomic_percent": {"La": 22.63, "O": 62.89, "Si": 14.47}, "method": "One cell of this glass, which learned potentials quenched from the melt and DFT then relaxed. One cell's values scatter about the glass's. Springs kept the hot anions from pairing. So fast a quench leaves more disorder than a real glass has, and the composition may really crystallise or unmix. VASP then calculated the cells in r²SCAN+rVV10 at one k-point, without spin. A cell counts as relaxed if no force is over 0.15 eV/Å. A learned potential proposes how the ions follow a strain or a field, and directions in which it slides are pinned. That can leave one cell's modulus a fifth too high. The moduli are Voigt's averages, an upper bound. Neighbours are counted within 1.32 times the cation's usual distance to its three nearest anions, and their means are over the cations. The mean bond length averages each kind of bond's median. The formation energy is from the elements' crystals and molecules, whose runs had their own cutoff and k-meshes, with no correction. The electrons' responses are plain r²SCAN's. The spectrum is of independent electrons on a finer mesh, with the empty bands raised by HSE06's shift. Tauc's line is fitted where α is 30,000 to 200,000 per cm, and no gap is given where it ends well below the cells' lowest transitions. The index is at 633 nm, from ε∞ in a finite field, with that spectrum's dispersion.", "check_against_measurements": {"summary": "Against measurements on dense films and bulk glasses of oxides and oxynitrides, this method's mean error, and its root-mean-square error in a change, were: density 1% low and 5% (45 cases); Young's modulus 18% low and 21% (29 cases); index 1% high and 3% (34 cases); dielectric constant κ 3% low and 37% (76 cases); Tauc gap 13% low and 23% (31 cases, and 1 with no value). Over amorphous materials of all sorts, they were 1% high and 2% for 50 bond lengths, and 1% high and 13% for 53 coordination numbers. No formation energy or thermal conductivity was compared.", "properties": {"density": {"bar": "met", "least_change_taken_as_resolved": "12%"}, "Young's modulus": {"bar": "missed, with an error in a change of 21% (23% among films), against a bar of 11% and 64% for predicting no change", "least_change_taken_as_resolved": "26%"}, "refractive index": {"bar": "missed, with an error in a change of 4.1% among films, against a bar of 3.5% and 19% for predicting no change", "least_change_taken_as_resolved": "7%"}, "dielectric constant κ": {"bar": "missed, with an error in a change of 37% (45% among films), against a bar of 15% and 90% for predicting no change", "least_change_taken_as_resolved": "57%"}, "Tauc gap": {"bar": "missed, with an error in a change of 23%, against a bar of 9% and 39% for predicting no change", "least_change_taken_as_resolved": "26%"}, "mean bond length": {"bar": "missed, with an error in a change of 2.7% among films, against a bar of 2% and 22% for predicting no change", "least_change_taken_as_resolved": "4%"}, "mean coordination number": {"bar": "missed, with an error in a change of 13% (15% among films), against a bar of 10% and 69% for predicting no change", "least_change_taken_as_resolved": "17%"}}}, "atoms_in_the_cell": {"La": 22, "O": 61, "Si": 14}, "density_g_per_cm3": 5.045, "youngs_modulus_gpa": 83.757, "mean_coordination": 6.0, "mean_bond_length_angstrom": 2.308, "formation_energy_ev_per_atom": -3.504, "static_dielectric_constant": 15.366, "refractive_index": 1.868, "tauc_gap_ev": 5.568, "bulk_modulus_gpa": 73.16, "shear_modulus_gpa": 31.988, "electronic_dielectric_constant": 3.409, "hse06_gap_between_levels_at_gamma_ev": 4.873, "failures": [], "structure_from_the_learned_potential": {"cubic_cell_side_angstrom": 11.366, "positions_angstrom": {"La": [[10.936, 9.121, 9.53], [11.268, 7.435, 6.044], [8.904, 6.093, 8.343], [4.949, 2.538, 8.678], [3.9, 6.48, 1.008], [7.242, 3.984, 0.241], [1.385, 1.674, 9.732], [0.63, 8.453, 2.711], [4.901, 1.147, 1.2], [0.253, 0.192, 5.099], [7.651, 2.88, 6.079], [2.819, 9.644, 11.143], [1.251, 3.608, 6.648], [0.195, 5.509, 0.196], [3.932, 0.91, 5.271], [1.662, 3.048, 2.958], [2.667, 6.759, 8.725], [5.057, 4.162, 3.802], [4.223, 8.987, 3.691], [6.248, 8.867, 10.504], [8.498, 0.442, 11.176], [8.117, 9.537, 6.384]], "O": [[3.759, 4.022, 1.395], [9.424, 11.055, 8.827], [10.388, 1.802, 10.424], [0.958, 5.868, 7.33], [4.911, 10.593, 11.108], [7.116, 4.953, 4.947], [2.76, 2.552, 8.046], [4.975, 9.839, 5.89], [8.82, 3.264, 3.758], [5.605, 4.62, 10.091], [2.174, 10.834, 6.426], [10.351, 7.417, 1.414], [6.396, 9.598, 8.142], [9.623, 5.709, 4.315], [7.684, 1.034, 3.803], [9.091, 2.352, 8.248], [5.741, 8.161, 1.808], [8.938, 9.237, 11.176], [5.309, 11.121, 3.319], [1.827, 1.883, 5.111], [1.903, 7.434, 4.615], [4.927, 0.417, 7.661], [1.603, 10.694, 9.159], [11.316, 1.169, 7.47], [7.468, 9.835, 4.219], [7.815, 7.038, 0.734], [1.72, 5.97, 2.438], [4.578, 5.642, 7.914], [7.246, 11.038, 1.647], [9.003, 0.544, 6.357], [2.644, 5.146, 10.631], [3.903, 2.216, 3.336], [5.53, 2.649, 5.857], [10.892, 9.297, 4.739], [4.255, 7.784, 10.486], [2.556, 0.53, 1.092], [4.092, 6.492, 3.564], [6.556, 2.87, 2.348], [2.015, 10.534, 3.406], [1.261, 8.654, 7.667], [0.621, 10.226, 1.118], [9.791, 8.241, 7.791], [6.116, 5.552, 1.855], [2.589, 4.712, 4.655], [6.866, 6.756, 9.111], [7.017, 4.465, 7.9], [9.171, 4.258, 10.159], [3.688, 9.465, 8.191], [8.798, 2.103, 1.388], [6.638, 1.902, 10.776], [8.337, 7.097, 6.017], [0.4, 1.04, 2.736], [2.909, 8.486, 1.815], [10.618, 4.448, 2.114], [1.387, 3.284, 0.399], [7.58, 7.102, 3.448], [3.604, 2.479, 10.639], [0.021, 3.673, 8.923], [11.215, 3.693, 4.618], [1.234, 7.649, 10.495], [9.801, 6.949, 10.351]], "Si": [[6.81, 6.993, 2.047], [5.033, 10.177, 7.472], [8.004, 2.245, 2.752], [9.757, 0.862, 7.767], [10.121, 4.291, 3.614], [2.92, 3.734, 0.047], [10.008, 3.054, 9.486], [2.523, 6.129, 3.879], [6.956, 10.984, 3.241], [1.396, 11.321, 2.073], [8.085, 6.206, 4.702], [2.166, 9.999, 7.77], [5.946, 5.454, 8.719], [9.238, 7.731, 0.314]]}}, "structure_relaxed_by_dft": {"cubic_cell_side_angstrom": 11.335, "positions_angstrom": {"La": [[10.903, 9.115, 9.518], [11.218, 7.462, 6.035], [8.901, 6.085, 8.33], [4.967, 2.523, 8.667], [3.908, 6.472, 1.004], [7.18, 3.985, 0.221], [1.394, 1.679, 9.718], [0.598, 8.451, 2.694], [4.871, 1.134, 1.192], [0.24, 0.222, 5.064], [7.643, 2.875, 6.058], [2.804, 9.61, 11.098], [1.24, 3.592, 6.641], [0.22, 5.489, 0.232], [3.939, 0.901, 5.253], [1.64, 3.017, 2.947], [2.65, 6.736, 8.696], [5.037, 4.149, 3.786], [4.18, 8.951, 3.7], [6.25, 8.851, 10.527], [8.466, 0.465, 11.112], [8.026, 9.51, 6.353]], "O": [[3.78, 4.026, 1.404], [9.419, 11.049, 8.825], [10.379, 1.797, 10.406], [0.916, 5.853, 7.289], [4.882, 10.573, 11.079], [7.081, 4.957, 4.947], [2.762, 2.566, 8.038], [5.085, 9.786, 5.9], [8.723, 3.278, 3.722], [5.548, 4.665, 10.067], [2.18, 10.765, 6.359], [10.3, 7.364, 1.439], [6.396, 9.601, 8.201], [9.644, 5.622, 4.423], [7.679, 0.993, 3.755], [9.084, 2.378, 8.23], [5.737, 8.135, 1.853], [8.927, 9.224, 11.163], [5.293, 11.062, 3.3], [1.862, 1.87, 5.089], [1.862, 7.419, 4.57], [4.89, 0.407, 7.654], [1.608, 10.687, 9.116], [11.299, 1.181, 7.437], [7.467, 9.756, 4.156], [7.777, 7.014, 0.699], [1.729, 5.971, 2.366], [4.58, 5.722, 7.859], [7.21, 10.988, 1.592], [8.954, 0.546, 6.349], [2.647, 5.146, 10.607], [3.885, 2.196, 3.305], [5.522, 2.629, 5.82], [10.873, 9.306, 4.705], [4.262, 7.777, 10.464], [2.501, 0.563, 1.034], [4.074, 6.466, 3.565], [6.495, 2.827, 2.318], [2.002, 10.528, 3.357], [1.24, 8.627, 7.66], [0.588, 10.189, 1.07], [9.737, 8.249, 7.789], [6.114, 5.523, 1.877], [2.508, 4.69, 4.607], [6.877, 6.764, 9.086], [6.987, 4.439, 7.901], [9.149, 4.257, 10.186], [3.676, 9.409, 8.151], [8.756, 2.129, 1.347], [6.594, 1.911, 10.684], [8.322, 7.101, 6.001], [0.347, 1.031, 2.704], [2.911, 8.479, 1.809], [10.686, 4.409, 2.214], [1.4, 3.287, 0.416], [7.684, 7.05, 3.401], [3.614, 2.478, 10.619], [0.034, 3.7, 8.93], [11.091, 3.471, 4.7], [1.253, 7.64, 10.485], [9.803, 6.935, 10.326]], "Si": [[6.82, 6.966, 2.054], [5.038, 10.137, 7.485], [7.955, 2.227, 2.717], [9.738, 0.877, 7.745], [10.096, 4.205, 3.677], [2.935, 3.737, 0.057], [9.992, 3.067, 9.49], [2.49, 6.114, 3.834], [6.942, 10.913, 3.194], [1.355, 11.296, 2.022], [8.094, 6.176, 4.704], [2.159, 9.968, 7.731], [5.931, 5.478, 8.685], [9.214, 7.703, 0.314]]}}, "run_times": ["melt and quench on the learned potential PET-MAD-S 1.6 (with VASP's single points, to correct its pressure), 6 runs (97 atoms): 7,236 to 8,471 s each on 4 vCPUs (AMD EPYC).", "r²SCAN+rVV10 relaxation in VASP, 6 runs (97 atoms): 580 to 2,068 s each on 16 vCPUs (AMD EPYC, Intel Xeon).", "r²SCAN response to a field in VASP, 4 runs (97 atoms): 1,646 to 3,137 s each on 16 vCPUs (AMD EPYC, Intel Xeon).", "r²SCAN+rVV10 force constants in VASP, 4 runs (97 atoms): 828 to 1,631 s each on 16 vCPUs (AMD EPYC).", "r²SCAN+rVV10 elastic constants in VASP, 6 runs (97 atoms): 1,251 to 2,744 s each on 16 vCPUs (AMD EPYC, Intel Xeon).", "HSE06 levels in VASP, 4 runs (97 atoms): 268 to 421 s each on 16 vCPUs (AMD EPYC, Intel Xeon).", "r²SCAN optical spectrum in VASP, 4 runs (97 atoms): 1,192 to 1,765 s each on 16 vCPUs (AMD EPYC)."]}